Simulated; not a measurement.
{"formula": "InTe", "space_group": "Fm-3m", "property": "the optical frequencies, with the atoms that move in each", "method": {"name": "lattice dynamics at Γ, starting from the crystal as relaxed in r²SCAN+D4", "program": "our DFT code", "run_in": "r²SCAN+D4", "as_run": ["Our DFT code calculated the vibrations at Γ from displacements in r²SCAN+D4, for the relaxed crystal."], "in_general": "The harmonic frequencies at the zone centre of the primitive cell are calculated in the ground state's own method and magnetic order, for a metal or an insulator. They leave out the longitudinal shift, anharmonicity and the rest of the zone, so they can't show that a crystal is stable. Against 15 or more crystals' measurements, r²SCAN's and HSE06's highest frequency was typically 2 or 3% off, more if soft. Our DFT code gives the force constants, or VASP the forces on displaced atoms, from which our own scripts take them. The scripts impose the crystal's symmetry and the acoustic sum rule, and find the modes."}, "notes": ["Our DFT code calculated the vibrations at Γ from displacements in r²SCAN+D4, for the relaxed crystal."], "structure": {"cell": {"a": 6.201}, "sites": [["In", "4a", 0, 0, 0], ["Te", "4b", 0.5, 0.5, 0.5]], "relaxed_in": "r²SCAN+D4", "starting_structure": "a measured one from the Crystallography Open Database"}, "values": {"lowest_optical_vibration_at_Γ_in_cm⁻¹": 86, "highest_vibration_at_Γ_without_the_longitudinal_shift_in_cm⁻¹": 86}, "notes_on_the_results": {"notes": ["Optical vibrations at Γ in cm⁻¹: 86 (×3). Its kinetic energy is 53% In and 47% Te.", "Each element's frequency in cm⁻¹, if one of its atoms moved in every primitive cell, all in step, with the other atoms held, as a root mean square over sites and directions: In 62 and Te 59. The root mean square of all the frequencies at Γ, with the three acoustic ones as zero, is 61 cm⁻¹."]}, "run_times": {"this_calculation": ["Our DFT code, r²SCAN+D4 finite-difference Γ-point phonons with their ground state (2 atoms, 15×15×15 k-mesh): 17 s on 16 vCPUs (AMD EPYC)."]}}